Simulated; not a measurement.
{"formula": "Cs2NiAs2", "space_group": "Cmcm", "property": "band gap", "method": {"name": "HSE06, without phonons or spin–orbit coupling, but for the values that name the coupling", "program": "dft", "known_error": "In our tests on eight compounds of Cr, Fe, Co or Ni without moments, HSE06's gap was always wider than the measured one, by 0.5 to 2.3 eV, about as much as it lay above plain r²SCAN's."}, "notes": ["HSE06's band edges were sought on its k-mesh, at points where the ground state's bands lie at or near their edges, and where its own levels pointed to a narrower gap. So a place that symmetry doesn't fix is usually taken from those bands, and is only rough.", "Coordinates of k are in the reciprocal axes of the conventional cell."], "structure": {"cell": {"a": 7.119, "b": 14.368, "c": 6.095}, "sites": [["Cs", "4c", 0, 0.2089, 0.25], ["Cs", "4c", 0, 0.598, 0.25], ["Ni", "4a", 0, 0, 0], ["As", "8g", 0.1693, 0.909, 0.25]], "relaxed_in": "r²SCAN+rVV10", "starting_structure": "a calculated one from the Materials Project"}, "values": {"band_gap_eV": 1.53, "gap_type": "indirect", "valence_top_at": "zone-boundary point k = (0, 0, 0.5)", "conduction_bottom_at": "near k = (0.59, 0.01, 0.31)", "least_direct_gap_eV": 1.76, "least_direct_gap_at": "near k = (0.59, 0.01, 0.31)", "band_gap_with_spin_orbit_eV": 1.54}, "ground_state": {"method": "r²SCAN+rVV10", "program": "dft", "energy_above_hull_meV_per_atom": 0, "band_gap_eV": 0.54, "magnetic_order": "none"}, "notes_on_the_results": {"notes": ["The gap with spin–orbit coupling is HSE06's, plus the 0.01 eV that the coupling adds to the gap in r²SCAN on this structure."]}, "run_times": {"this_property": ["HSE06 single point with band energies (10 atoms, 48 k-points, bands at 5 k-points): 27 s on 16 vCPUs (AMD EPYC).", "r²SCAN single point, 2 runs (10 atoms): 14 s (36 k-points) and 16 s (128 k-points) on 4 vCPUs.", "r²SCAN single point with band energies (10 atoms, 96 k-points, bands at 92 k-points): 9 s on 16 vCPUs (AMD EPYC).", "r²SCAN single point with band energies, 2 runs (10 atoms, 96 k-points): 17 s (bands at 30 k-points) and 18 s (bands at 34 k-points) on 4 vCPUs (AMD EPYC).", "r²SCAN+SOC single point with band energies (10 atoms, 48 k-points, with a search for the band edges over many further k-points): 14 s on 16 vCPUs (AMD EPYC).", "Together these used 18 vCPU-minutes.", "Of these, the runs added for a study of the band edges with spin–orbit coupling (methods run: r²SCAN, r²SCAN+SOC) used 10 vCPU-minutes.", "A calculation may also rest on runs that weren't added for it."]}}